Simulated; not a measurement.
{"step": "Si3H8* → SiH3SiH2* + SiH3*", "covered_by": "Si*, 12 in the cell, or 7.6 a nm²", "face": "IrSi(011)", "about": "Part of a network of reactions for the thermal atomic layer deposition of IrSi on itself. The slab was cut from the crystal at rev-vdW-DF2's lattice (a = 5.556, b = 3.295, c = 6.265 Å), and is 7.4 Å thick, with its lowest 50% of atoms held and Si outermost. In rev-vdW-DF2 it had the lowest surface energy, by only 1 to 3%, of 38 endings of 9 low-index faces that aren't polar, each in its smallest cell, at chemical potentials midway between those of the film's equilibria with its two neighbouring solids. In rev-vdW-DF2's tests of this slab with Cl, CO and an adatom, a finer k-mesh than the energies' moved an energy of adsorption by up to 0.03 eV (1.6%), and more held layers by 0.07 eV (4.1%), where the percentages are of those energies' mean size.", "method": "Plane-wave PAW DFT in our DFT code. rev-vdW-DF2 made the structures and vibrations, from starts that learned potentials proposed, and r²SCAN+rVV10, optB88-vdW and RPBE are single points on those structures. optB88-vdW is close kin to rev-vdW-DF2, so their agreement shows little. RPBE has no dispersion, so it binds large fragments too weakly, to the slab and to each other. A star marks what is adsorbed. Energies are electronic, with no zero-point energy unless they say so. PET-MAD ran with D3 dispersion. The slab is Ir48Si48, with its lowest 48 atoms held, in a cell of 1.57 nm² by 27.5 Å, with a dipole correction. Its k-mesh is 2×2 shifted for structures and 2×2 shifted for energies, which are extrapolated from a Gaussian smearing of 0.2 eV. Each energy had a search for lower electronic states. rev-vdW-DF2's also tested for a magnet, and the other methods have spin only where it found one. In a bond or a structure the slab's atoms are marked (s) and the layer's (l), and z is from the slab's highest atom under the layer alone. Atoms count as bonded within 1.22 times the sum of their covalent radii plus 0.1 Å, and hollows of different stacking aren't told apart. Wavenumbers are with the slab held still, so by the reduced mass the stretch of a bond to one of its atoms is too low, by up to about half where that atom is much the lighter. The layer is held still too, so the stretch of a heavy atom's bond to one of its light atoms can be several times too low. The layer serves as the surface. Its atoms stay near their places in the lowest arrangement found in which all touch the slab, and none of the slab's moves by over about 1.8 Å. Each energy is taken against that layer alone. Whatever the equation names is added to the whole layer. Whether such a layer would form, or last at a process's temperature, isn't tested here. Each reactant and product is at its lowest found, in a cell of its own with the whole layer. But Si3H8* was sought by landing the free molecule, so a lower form may lie behind a barrier. A path may pass through such a form, and the values still count from the given one.", "the_layer_alone_in_rev-vdW-DF2": {"copies_by_their_bonds": {"Si to 2 Ir and 1 Si": 8, "Si to 2 Ir": 4}, "contacts_of_bonding_length_between_copies": {"Si–Si": 12}}, "search": "The learned potential PET-MAD began 18 scans and 40 guesses with the bonds half made, and refined the lowest. DFT tried 2 of its lowest paths, and a lower one may exist. Moves between sites are taken to be faster than the step.", "known_errors": ["Against 15 barriers of small molecules on Ru, Rh, Ir and NiAl, derived from measurements (three are those of functionals that match molecular beams, one of them RPBE), the mean absolute error was 0.41 eV (46% of the mean size) in rev-vdW-DF2, 0.50 (55%) in r²SCAN+rVV10, 0.35 (39%) in optB88-vdW and 0.16 (18%) in RPBE. On average rev-vdW-DF2 put the 7 from the gas 0.56 eV (77%) too low, the 5 splittings on the surface 0.29 eV (31%) too low and the 3 recombinations 0.28 eV (22%) too high. In rev-vdW-DF2, 29 differences between them of over 0.2 eV (0.87 on average) were 58% off, and 86% had the right sign. So rev-vdW-DF2 missed our pass mark (0.2 eV and 25%, with differences under 50% off and 85% right in sign). RPBE met it. Trends between faces are barely tested. No measured case had a halogen, a precursor or a large ligand, or was on Mo or a silicide.", "That check is of clean faces. Among spectators only two values were checked, water's binding among O on Ru and CO's barrier to burning among O on Rh (with 0.44 of a layer, against the measured 0.5), and the mean absolute error was 0.18 eV (20% of the mean size) in rev-vdW-DF2, 0.33 (37%) in r²SCAN+rVV10, 0.18 (21%) in optB88-vdW and 0.27 (30%) in RPBE. These are too few for a pass.", "A lower arrangement may exist. A fragment that is no step's reactant has seldom had such a start.", "Of 161 random states and tops on covered faces, a search twice as long from another seed found one lower by over 0.1 eV for 29 (18%), by 1.12 eV at most, and only a higher one for 25. It found one for 1 of the 2 that had none.", "In 14 random cases with no spin in the narrower cells, VASP's r²SCAN+rVV10 gave the saddles' heights over their two ends within 0.008 eV of this program's on average (1.0% of their mean size), and 0.04 eV at worst."], "outcome": "The top is a saddle that was converged on DFT's forces, with a negative curvature along its mode. DFT relaxations from its two sides gave the structures before and after it. Those could stop at 0.05 eV/Å, so either may be a shelf and no true minimum.", "top_above_the_reactants_eV": {"covered": {"rev-vdW-DF2": 0.67, "r²SCAN+rVV10": 0.66, "optB88-vdW": 0.75, "RPBE": 0.71, "range": "0.09 eV, 13% of their mean size (0.09 eV without RPBE)"}}, "top_above_the_free_molecule_eV": {"covered": {"rev-vdW-DF2": 0.07, "r²SCAN+rVV10": 0.06, "optB88-vdW": 0.07, "RPBE": 1.07, "range": "1.01 eV, 318% of their mean size (0.01 eV without RPBE)", "signs": "agree"}}, "top_above_the_products_eV": {"covered": {"rev-vdW-DF2": 1.78, "r²SCAN+rVV10": 2.06, "optB88-vdW": 1.86, "RPBE": 1.81, "range": "0.28 eV, 15% of their mean size (0.28 eV without RPBE)"}}, "reaction_energy_eV": {"covered": {"rev-vdW-DF2": -1.11, "r²SCAN+rVV10": -1.4, "optB88-vdW": -1.11, "RPBE": -1.1, "range": "0.30 eV, 25% of their mean size (0.29 eV without RPBE)", "signs": "agree"}}, "rates": {"about": "By transition-state theory, at kT/h over the highest in free energy of the top and the two sides, with no tunnelling, diffusion or count of equivalent paths. Where two fragments meet, a constant is per site, and is to be multiplied by both coverages. The adsorbate's atoms vibrate harmonically on a rigid slab, with imaginary modes and those under 50 cm⁻¹ raised to that, which understates the entropy of what is loosely bound. They leave out the layer's own vibrations and the entropy of its arrangements.", "°C": [200, 300, 400], "forward": {"rev-vdW-DF2_zero_point_change_to_the_top_eV": -0.04, "rev-vdW-DF2_prefactor_over_the_top_at_300_°C_per_s": "1.0e+12", "log10_rate_constant_per_s": {"rev-vdW-DF2": [5.3, 6.5, 7.3], "r²SCAN+rVV10": [5.4, 6.6, 7.4], "optB88-vdW": [4.4, 5.7, 6.7], "RPBE": [4.9, 6.1, 7.0], "range": [1.0, 0.9, 0.7], "range_without_RPBE": [1.0, 0.9, 0.7]}}, "backward": {"rev-vdW-DF2_zero_point_change_to_the_top_eV": -0.05, "rev-vdW-DF2_prefactor_over_the_top_at_300_°C_per_s": "5.2e+12", "log10_rate_constant_per_s": {"rev-vdW-DF2": [-5.8, -2.5, -0.3], "r²SCAN+rVV10": [-8.7, -5.0, -2.3], "optB88-vdW": [-6.7, -3.3, -0.9], "RPBE": [-6.1, -2.8, -0.4], "range": [2.9, 2.5, 2.0], "range_without_RPBE": [2.9, 2.5, 2.0]}}, "from_the_gas": {"about": "Of an ideal gas that is trapped at every collision, and then either leaves or takes this step, on 15 sites a nm².", "collisions_per_site_and_s_at_10_Pa": [8400.0, 7600.0, 7000.0], "log10_chance_per_collision": {"rev-vdW-DF2": [-5.5, -5.3, -5.1], "r²SCAN+rVV10": [-5.4, -5.2, -5.0], "optB88-vdW": [-5.6, -5.3, -5.1], "RPBE": [-16.2, -14.1, -12.6], "range": [10.8, 8.9, 7.6], "range_without_RPBE": [0.2, 0.1, 0.1]}}}, "in_rev-vdW-DF2": {"apart": {"Si3H8*": "no bond to the slab", "SiH3SiH2*": "Si to 1 Si", "SiH3*": "Si to 1 Si"}, "along_the_path": {"before": {"eV_against_the_top_on_the_structures_mesh": -0.64, "parting_Si5–Si8_Å": 2.35, "bonded": "no bond to the slab"}, "top": {"eV_against_the_top_on_the_structures_mesh": 0.0, "parting_Si5–Si8_Å": 2.49, "bonded": "Si to 1 Si (×2)"}, "after": {"eV_against_the_top_on_the_structures_mesh": -1.38, "parting_Si5–Si8_Å": 3.75, "bonded": "Si to 1 Si (×2)"}}, "at_the_top": {"bonds_to_the_slab_Å": {"Si5–Si(l)": [2.63], "Si8–Si(l)": [2.72]}, "own_bonds_Å": {"Si1–H2": 1.5, "Si1–H3": 1.5, "Si1–H4": 1.5, "Si1–Si5": 2.35, "Si5–H6": 1.51, "Si5–H7": 1.53, "Si5–Si8": 2.49, "Si8–H9": 1.5, "Si8–H10": 1.51, "Si8–H11": 1.49}, "bader_charge_e": -0.03, "bader_charges_e": {"Si1": 1.92, "Si5": 1.27, "Si8": 1.84}, "work_function_eV": {"the_layer_alone": 4.72, "with_it": 4.7}, "wavenumbers_cm-1": "170i 43 50 74 85 106 130 146 239 265 371 391 415 443 477 492 617 684 808 839 865 891 901 907 921 1940 2028 2049 2081 2086 2134 2145 2149"}}, "notes": ["Si3H8* is bound differently on the clean face (H to 1 Ir), so the two faces' values are of unlike states.", "Si3H8* is taken as it lands from the gas, with no full bond from its Si to the slab. A form with one may be much lower, and may be the one in which it lands on another face.", "The clean face's top is no saddle.", "Where a top lies below the reactants or the products, the barrier is only the rise to the higher of those.", "In RPBE the reactant lies above the free molecule at this structure, so barriers and rates from that state mean little there."], "doubts": ["Some of these results are doubtful; see the notes after them."], "notes_on_the_results": {"doubts": ["In rev-vdW-DF2 3 of 5 starts of Si3H8* on the clean face didn't stay as they were. The lowest of those became SiH3SiH2SiH2* + H*, 0.68 eV below the given state, which may be short-lived.", "On PET-MAD 49 of 112 starts of Si3H8* on the clean face broke up, so it may split as it lands. Its state is only the lowest that stayed whole.", "In rev-vdW-DF2 2 of 5 starts of SiH3* on the clean face didn't stay as they were. The lowest of those became SiH2* + H*, 0.30 eV below the given state, which may be short-lived."]}, "run_times": ["a search for a fragment's layers with the learned potential PET-MAD (132 atoms): 5,184 s on 16 vCPUs (AMD EPYC).", "anneals by molecular dynamics, and relaxations with a learned potential, and not DFT (108 atoms): 85 s on one shared H100.", "relaxations with a learned potential, and not DFT (108 atoms): 2 s on one shared H100.", "rev-vdW-DF2 relaxation of a slab in our DFT code, 5 runs (108 atoms): 81 to 162 s each on 16 vCPUs (AMD EPYC).", "rev-vdW-DF2 single point on a slab in our DFT code, with a search for lower electronic states, 4 runs (108 to 119 atoms): 28 to 1,047 s each on 16 vCPUs (AMD EPYC, Intel Xeon).", "a search for a fragment's poses with the learned potential PET-MAD (119 atoms): 704 s on 16 vCPUs (AMD EPYC).", "a search for a step's saddles with the learned potential PET-MAD (119 atoms): 2,215 s on 16 vCPUs (AMD EPYC).", "rev-vdW-DF2 search for a saddle and its ends in our DFT code, with the learned potential PET-MAD choosing the steps (119 atoms): 1,055 s on 16 vCPUs (AMD EPYC).", "r²SCAN+rVV10 single point on a slab in our DFT code, with a search for lower electronic states, 2 runs (108 to 119 atoms): 169 to 180 s each on 16 vCPUs (AMD EPYC).", "optB88-vdW single point on a slab in our DFT code, with a search for lower electronic states, 2 runs (108 to 119 atoms): 53 to 82 s each on 16 vCPUs (Intel Xeon).", "RPBE single point on a slab in our DFT code, with a search for lower electronic states, 2 runs (108 to 119 atoms): 29 to 37 s each on 16 vCPUs (AMD EPYC).", "rev-vdW-DF2 force constants of an adsorbate by finite differences in our DFT code, 2 runs (119 atoms): 869 to 932 s each on 16 vCPUs (Intel Xeon)."]}